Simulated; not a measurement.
{"formula": "Ta2Nb10RhAu3", "space_group": "Pmmm", "property": "optical response and colour of a metal", "method": {"name": "r²SCAN", "program": "dft", "known_error": "In our tests on 21 metals, its reflectance near 633 nm missed the measured one by 4 percentage points in the median, but by 19 to 28 in copper, TiN and AuAl₂, and in an earlier test by 38 in VN."}, "notes": ["The spectrum is that of independent particles, without local fields or spin–orbit coupling. The free electrons' damping isn't calculated, but taken as 0.1 eV. The transitions between bands are smeared by 0.1 eV, and their lifetimes, which would smooth peaks and dips, are left out.", "A reflectance is a flat surface's at normal incidence, and the colour is that of its mirror reflection in daylight. They and ε are means over polarisations. The film is free-standing and has that mean ε, and the sunlight is AM1.5G. The sphere is far smaller than the wavelength, and a value for a range is a mean over photon energy.", "The lowest plasmon is taken as the first energy at which ε₁ rises through zero with an ε₂ under 2, or under 5 if that zero is sharp. The strongest peak of energy loss can lie far higher. Over 8 eV ε₁ often grazes zero, so the plasmon can be many eV wide, and another zero could have counted. Its energy hasn't been tested against measurement."], "structure": {"cell": {"a": 5.187, "b": 5.215, "c": 10.391}, "sites": [["Ta", "2m", 0, 0.2534, 0], ["Nb", "2n", 0, 0.2489, 0.5], ["Nb", "2s", 0.5, 0, 0.1197], ["Nb", "2s", 0.5, 0, 0.3732], ["Nb", "4x", 0.2521, 0.5, 0.2459], ["Rh", "1f", 0.5, 0.5, 0], ["Au", "1h", 0.5, 0.5, 0.5], ["Au", "2q", 0, 0, 0.248]], "relaxed_in": "r²SCAN", "starting_structure": "a calculated one, made by putting other elements into a structure from the Materials Project or the Crystallography Open Database and relaxing it with the learned potential PET-OMat"}, "values": {"unscreened_plasma_energy_of_free_electrons_eV": 2.65, "least_unscreened_plasma_energy_over_polarisations_eV": 2.52, "polarisation_of_plasmon_and_onset": "none, as they are those of the mean ε", "lowest_plasmon_eV": 17.43, "interband_onset_eV": null, "reflectance_percent": {"450 nm": 65, "550 nm": 65, "633 nm": 65, "650 nm": 66}, "permittivity_at_633_nm": {"ε1": -6.9, "ε2": 33}, "interband_ε2": {"0.5 eV": 130, "0.75 eV": 88, "1 eV": 63, "1.25 eV": 50, "1.5 eV": 42, "2 eV": 32, "3 eV": 16, "5 eV": 9.5}, "plasmonic_quality_−ε1/ε2_at_633_nm": 0.21, "colour_CIELAB": {"L*": 84, "a*": 0, "b*": -1, "C*": 1}, "sunlight_absorbed_by_an_opaque_piece_percent": 32, "daylight_through_a_10_nm_film_percent": 13, "width_of_hyperbolic_range_eV": 0.0, "absorption_of_a_small_sphere_in_water_um2_per_um3": {"400 to 700 nm": 10, "700 to 1350 nm": 3.1}, "mean_interband_ε2_from_800_to_2500_nm": 69}, "ground_state": {"method": "r²SCAN", "program": "dft", "energy_above_hull_meV_per_atom": 17, "magnetic_order": "none"}, "notes_on_the_results": {"notes": ["The free electrons' plasma energy is 2.65 eV (2.7 along a, 2.7 along b and 2.5 along c). With the transitions between bands, the lowest plasmon lies at 17.43 eV, where the mean ε₁ rises through zero and ε₂, with the free electrons' part, is 1.3.", "The mean ε₂ of the transitions between bands is already over 1 at 0.3 eV, the lowest energy that is looked at, so no onset is given. A clear window, in which it stays under 1 just above the plasmon, is looked for only where the plasmon lies under 5 eV.", "The absorption of a small sphere of it in water has no strong, clear peak between 0.5 and 5 eV, but rises to 54 μm² per μm³ by 5 eV. The sphere's plasmon needs ε₁ near −3.5 and a small ε₂."]}, "run_times": {"this_property": ["r²SCAN single point with independent-particle optics (16 atoms, 216 k-points, 265 bands, k·p interpolation between the k-points): 5.2 min on 4 vCPUs (AMD EPYC)."]}}